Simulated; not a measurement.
{"formula": "Hf3Cu2Zn7", "space_group": "R-3m", "property": "relaxed structure and formation energy", "method": {"name": "r²SCAN", "program": "dft", "known_error": "On alloys and other crystals with few anions or none in our tests, it missed measured formation enthalpies by 0.05 eV per atom and volumes by 1.5% on average. Its competing phases and elements may have used any of our builds. Put on one zero, their energies agreed within 0.13 meV per atom in nine of ten, but about one magnetic run in fifty ended in another state."}, "notes": ["A learned potential took the relaxation's first steps, and DFT finished it. No distortion of lower symmetry was looked for, except any that an order of spins or orbitals brings, so the crystal may be unstable against one.", "The values with spin–orbit coupling rest on a further run, with no atom moved and the spins started along c. All the others leave it out.", "The hull is built from a list of measured and predicted phases of these elements, in the same method. Most of those were relaxed by a learned potential and then loosely by DFT, which in a few left the potential's cell as it was.", "In our tests the cohesive energies of 22 transition metals missed by 0.4 eV per atom on average, and a compound carries its elements' errors in proportion.", "The states at the Fermi level are averaged over about 0.1 eV.", "A label such as Hf1 counts that element's sites, in the structure's order.", "The formation energy is relative to hcp Hf, fcc Cu and hcp Zn.", "Our list of phases has no other structure of this formula, so none was compared.", "r²SCAN can give a metal moments that are too large, or that the real one lacks, and can choose the wrong order."], "values": {"formation_energy_eV_per_atom": -0.226, "energy_above_hull_meV_per_atom": 28, "cohesive_energy_eV_per_atom": 3.32, "band_gap_eV": 0.0, "states_at_fermi_level_per_eV_per_atom": 0.47, "unenhanced_sommerfeld_coefficient_mJ_per_K2_per_mol_of_atoms": 1.11, "density_g_per_cm3": 10.2, "volume_Å3_per_atom": 15.19, "magnetic_order": "ferromagnetic", "kind_of_order_is_decided_in_this_method": true, "net_moment_μB_per_formula_unit": 2.1, "formation_energy_with_spin_orbit_eV_per_atom": -0.225, "band_gap_with_spin_orbit_eV": 0.0, "states_at_fermi_level_with_spin_orbit_per_eV_per_atom": 0.48, "dimensions_of_bonding": 3, "is_polar": false, "nearest_neighbours_Å": {"Cu–Zn": 2.47, "Zn–Zn": 2.5, "Hf–Cu": 2.94, "Hf–Zn": 2.95}, "neighbours": {"Hf1": "6 Cu at 2.94 Å, 12 Zn at 3.24 Å and 2 Hf at 3.49 Å", "Hf2": "12 Zn (6 at 2.95, 3 at 2.99 and 3 at 3.02 Å) and 4 Hf (3 at 3.16 and 1 at 3.49 Å)", "Cu": "6 Zn (3 at 2.47 and 3 at 2.49 Å), 3 Hf at 2.94 Å and 3 Cu at 2.94 Å", "Zn1": "6 Zn at 2.55 Å and 6 Hf at 2.99 Å [icosahedron]", "Zn2": "2 Cu at 2.47 and 2.49 Å, 5 Zn (2 at 2.50, 1 at 2.55 and 2 at 2.58 Å) and 5 Hf (2 at 2.95, 1 at 3.02 and 2 at 3.24 Å) [icosahedron]"}, "lowest_mixture_of_other_formulas": [{"formula": "Hf6Cu7Zn16", "space_group": "Fm-3m", "share_of_atoms": 0.659, "formation_energy_eV_per_atom": -0.238, "structure_is_from": "the Materials Project"}, {"formula": "HfZn2", "space_group": "Fd-3m", "share_of_atoms": 0.318, "formation_energy_eV_per_atom": -0.288, "structure_is_from": "the Materials Project"}, {"formula": "HfCuZn", "space_group": "P-62m", "share_of_atoms": 0.023, "formation_energy_eV_per_atom": -0.256, "structure_is_from": "Alexandria"}], "energy_above_that_mixture_meV_per_atom": 28}, "structure": {"cell": {"a": 5.086, "c": 24.414}, "sites": [["Hf", "3a", 0, 0, 0], ["Hf", "6c", 0, 0, 0.1429], ["Cu", "6c", 0, 0, 0.3346], ["Zn", "3b", 0, 0, 0.5], ["Zn", "18h", 0.1639, 0.8361, 0.2513]], "relaxed_in": "r²SCAN", "before_relaxation": {"source": "a calculated one from the Alexandria database", "space_group": "R-3m", "cell": {"a": 5.143, "c": 24.678}, "sites": [["Hf", "3a", 0, 0, 0], ["Hf", "6c", 0, 0, 0.142], ["Cu", "6c", 0, 0, 0.3347], ["Zn", "3b", 0, 0, 0.5], ["Zn", "18h", 0.1636, 0.8364, 0.2508]]}}, "run_times": {"relaxation_and_ground_state": ["The learned potential PET-MAD, first guess at the structure, which DFT may not use (12 atoms): 10 s on 4 vCPUs (AMD EPYC).", "r²SCAN single point, 4 runs (12 atoms): from 16 s (196 k-points, light settings) to 36 s (256 k-points, spin-polarised, light settings) on 4 vCPUs (Intel Xeon), summing to 1.8 min.", "r²SCAN single point, 10 runs (spin-polarised): from 13 s (12 atoms, 784 k-points) to 2.3 min (24 atoms, 392 k-points) on 16 vCPUs, summing to 7.3 min.", "r²SCAN relaxation, 3 runs (spin-polarised, 5 steps): from 9 s (12 atoms, 242 k-points) to 89 s (48 atoms, 196 k-points) on 16 vCPUs (AMD EPYC), summing to 2.6 min.", "r²SCAN single point (12 atoms, 196 k-points, spin-polarised, light settings): 3.5 min on 4 vCPUs (Intel Xeon).", "r²SCAN single point (24 atoms, 98 k-points, spin-polarised, light settings): 22 s on 16 vCPUs (AMD EPYC).", "r²SCAN single point with band energies (12 atoms, 784 k-points, bands at 150 k-points, spin-polarised): 38 s on 16 vCPUs (Intel Xeon).", "r²SCAN single point with density of states (12 atoms, 108 k-points, 864-point k-mesh for the density of states, spin-polarised): 18 s on 16 vCPUs (Intel Xeon).", "r²SCAN+SOC single point with density of states (12 atoms, 108 k-points, 864-point k-mesh for the density of states): 43 s on 16 vCPUs (Intel Xeon).", "Together these used 3.5 vCPU-hours."]}}